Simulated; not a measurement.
{"series": "Fluorite oxides with 4 La on cation sites, 2 Ge on cation sites and 2 anion vacancies, in a cell of 32 formula units, stress-free", "what_changes": "the host", "about": "These values are gathered from the members' own records, and the series may have further members that aren't given here. A pair of members is compared in the methods that have both. The methods disagree on it if two put it in opposite orders, each by more than any stated margin, and it's otherwise too close to tell if one is within that margin. Signs are counted likewise. A percentage is null where the mean size is within the margin. Agreement between methods doesn't show that they're right.", "quantities": [{"quantity": "the monoclinic (P2₁/c) phase's energy over the polar phase's, in meV per formula unit", "methods_and_checks": ["DFT, from structures that the learned potential PET-MAD proposed. Each semilocal functional has its own relaxations, and any other method is a single point on those of r²SCAN+rVV10. The nearest checks against measurements follow, for r²SCAN+rVV10. The tetragonal phase's energy over the monoclinic's at 0 K, against the heats of that change in hot HfO2 and ZrO2: 28% too high on 2 values (mark 30%); the change is 98% off. This missed our marks. Whether the dopants with which one lab found a high remanent polarisation (Y, La, Sr, Ba, Nd, Sm and Er) favour polar over monoclinic HfO2, at 6.25%, more than those with a low one (Al, Ga, In, Mg, Co and Ni): 42 of 42 pairs go the right way. This met our marks. The order within either group wasn't tested. Which way HfO2's phases move with more Y, Sr, Ba, Mg or Ce, against experiment: 5 of 6 go the right way. This met our marks. The wrong one is Mg's."], "members": [{"member": "Hf0.5Zr0.5O2", "r²SCAN": 7.3, "PBEsol": 1.2, "LDA": 7.7, "HSE06": 3.3}, {"member": "HfO2", "note": "The polar phase isn't kept in LDA. Its own record lists a doubt. The cell that is listed as the polar phase is strongly distorted, and lies 35% of the way to the tetragonal phase. The cell that is listed as the monoclinic phase is strongly distorted, and lies 25% of the way to the polar phase.", "r²SCAN": -0.2, "PBEsol": -6.8, "HSE06": -8.2}, {"member": "ZrO2", "note": "The polar phase isn't kept in LDA. Its own record lists a doubt. The cell that is listed as the polar phase is strongly distorted, and lies 27% of the way to the tetragonal phase. Of two searches for the stress-free polar phase, before any neutral vacancy was added, the less distorted cell was kept, which lay 27% of the way to another phase or variant. The other, at 43%, was 5 meV per formula unit lower in r²SCAN+rVV10. In r²SCAN, the monoclinic phase distorted past our own limits for counting it as that phase.", "PBEsol": -9.5, "HSE06": -8.3}]}, {"quantity": "the tetragonal (P4₂/nmc) phase's energy over the polar phase's, in meV per formula unit", "methods_and_checks": ["DFT, from structures that the learned potential PET-MAD proposed. Each semilocal functional has its own relaxations, and any other method is a single point on those of r²SCAN+rVV10. The nearest checks against measurements follow, for r²SCAN+rVV10. The tetragonal phase's energy over the monoclinic's at 0 K, against the heats of that change in hot HfO2 and ZrO2: 28% too high on 2 values (mark 30%); the change is 98% off. This missed our marks. Whether the dopants with which one lab found a high remanent polarisation (Y, La, Sr, Ba, Nd, Sm and Er) favour polar over monoclinic HfO2, at 6.25%, more than those with a low one (Al, Ga, In, Mg, Co and Ni): 42 of 42 pairs go the right way. This met our marks. The order within either group wasn't tested. Which way HfO2's phases move with more Y, Sr, Ba, Mg or Ce, against experiment: 5 of 6 go the right way. This met our marks. The wrong one is Mg's."], "members": [{"member": "Hf0.5Zr0.5O2", "note": "Its own record lists a doubt. The cell that is listed as tetragonal is so only on average. It has distorted with the cell's own period, and only 56% of the Hf and Zr that could have eight bonds keep them. An undistorted tetragonal phase would lie higher. In r²SCAN, the tetragonal phase distorted past our own limits for counting it as that phase.", "PBEsol": -28.4, "LDA": -39.2, "HSE06": -24.7}, {"member": "HfO2", "note": "The polar phase isn't kept in LDA. Its own record lists a doubt. The cell that is listed as the polar phase is strongly distorted, and lies 35% of the way to the tetragonal phase. The cell that is listed as tetragonal is so only on average. It has distorted with the cell's own period, and only 21% of the Hf and Zr that could have eight bonds keep them. An undistorted tetragonal phase would lie higher.", "r²SCAN": -38.5, "HSE06": -44.2}, {"member": "ZrO2", "note": "The polar phase isn't kept in LDA. Its own record lists a doubt. The cell that is listed as the polar phase is strongly distorted, and lies 27% of the way to the tetragonal phase. Of two searches for the stress-free polar phase, before any neutral vacancy was added, the less distorted cell was kept, which lay 27% of the way to another phase or variant. The other, at 43%, was 5 meV per formula unit lower in r²SCAN+rVV10. The cell that is listed as tetragonal is so only on average. It has distorted with the cell's own period, and only 51% of the Hf and Zr that could have eight bonds keep them. An undistorted tetragonal phase would lie higher.", "r²SCAN": -52.6, "PBEsol": -57.2, "HSE06": -52.2}]}, {"quantity": "the polar phase's gap, in eV", "methods_and_checks": ["DFT, from structures that the learned potential PET-MAD proposed. Each semilocal functional has its own relaxations, and any other method is a single point on those of r²SCAN+rVV10. The gap counts a defect's level. The nearest checks against measurements follow. The HSE06 gap, against a film of Hf0.5Zr0.5O2: 6% too high on 1 value (mark 10%). This met our marks."], "members": [{"member": "Hf0.5Zr0.5O2", "r²SCAN+rVV10": 4.19, "r²SCAN": 4.21, "PBEsol": 3.53, "LDA": 3.55, "HSE06": 5.33}, {"member": "HfO2", "note": "The polar phase isn't kept in LDA. Its own record lists a doubt. The cell that is listed as the polar phase is strongly distorted, and lies 35% of the way to the tetragonal phase.", "r²SCAN+rVV10": 4.27, "r²SCAN": 4.29, "PBEsol": 3.7, "HSE06": 5.41}, {"member": "ZrO2", "note": "The polar phase isn't kept in LDA. Its own record lists a doubt. The cell that is listed as the polar phase is strongly distorted, and lies 27% of the way to the tetragonal phase. Of two searches for the stress-free polar phase, before any neutral vacancy was added, the less distorted cell was kept, which lay 27% of the way to another phase or variant. The other, at 43%, was 5 meV per formula unit lower in r²SCAN+rVV10.", "r²SCAN+rVV10": 3.87, "r²SCAN": 3.91, "PBEsol": 3.22, "HSE06": 4.98}], "agreement": {"margin": 0.03, "all methods": {"on_each_member's_sign": {"agree": 3, "disagree": 0}, "on_each_pair's_order": {"agree": 3, "disagree": 0}}, "r²SCAN against r²SCAN+rVV10": {"on_each_member's_sign": {"agree": 3, "disagree": 0}, "on_each_pair's_order": {"agree": 3, "disagree": 0}, "mean_difference": 0.0267, "mean_absolute_difference_as_percent_of_the_mean_size": 0.6, "mean_absolute_difference_in_changes_between_members_as_percent_of_their_mean_size": 5.0}, "PBEsol against r²SCAN+rVV10": {"on_each_member's_sign": {"agree": 3, "disagree": 0}, "on_each_pair's_order": {"agree": 3, "disagree": 0}, "mean_difference": -0.627, "mean_absolute_difference_as_percent_of_the_mean_size": 15.2, "mean_absolute_difference_in_changes_between_members_as_percent_of_their_mean_size": 22.5}, "HSE06 against r²SCAN+rVV10": {"on_each_member's_sign": {"agree": 3, "disagree": 0}, "on_each_pair's_order": {"agree": 3, "disagree": 0}, "mean_difference": 1.13, "mean_absolute_difference_as_percent_of_the_mean_size": 27.5, "mean_absolute_difference_in_changes_between_members_as_percent_of_their_mean_size": 7.5}}}, {"quantity": "the barrier to uniform reversal across the cation planes, in meV per formula unit", "methods_and_checks": ["DFT, from structures that the learned potential PET-MAD proposed. Each semilocal functional has its own relaxations, and any other method is a single point on those of r²SCAN+rVV10. A barrier is its top over the starting state, so it leaves out the larger climb from any lower structure on the way. Barriers have no measured values. The nearest checks against measurements follow, for r²SCAN+rVV10. The steepest slope of a uniform reversal's energy against its polarisation, on the route where it's least, against the coercive fields along c of (111) HfO2 films with Ce, Y or Zr: 7.7 times as large on 5 values (mark 50%). This missed our marks. Films switch by nuclei and moving walls."], "members": [{"member": "Hf0.5Zr0.5O2", "note": "Its own record lists a doubt. On the route across the cation planes, in r²SCAN+rVV10, r²SCAN, PBEsol and LDA, an atom ends on another site than its own, as when it fills a vacancy. That hop is part of the route's energies and of the charge that it moves.", "r²SCAN+rVV10": 186.2, "r²SCAN": 197.2, "PBEsol": 180.3, "LDA": 178.8, "HSE06": 209.8}, {"member": "HfO2", "note": "No value, as the reversed state distorted past our own limits for counting it as that phase, or changed its variant."}, {"member": "ZrO2", "note": "The polar phase isn't kept in LDA. Its own record lists a doubt. The cell that is listed as the polar phase is strongly distorted, and lies 27% of the way to the tetragonal phase. Of two searches for the stress-free polar phase, before any neutral vacancy was added, the less distorted cell was kept, which lay 27% of the way to another phase or variant. The other, at 43%, was 5 meV per formula unit lower in r²SCAN+rVV10. On the route across the cation planes, in r²SCAN+rVV10, r²SCAN and PBEsol, an atom ends on another site than its own, as when it fills a vacancy. That hop is part of the route's energies and of the charge that it moves.", "r²SCAN": 196.8, "PBEsol": 180.3, "HSE06": 210.9}]}, {"quantity": "the barrier on the lowest free path found, in meV per formula unit", "methods_and_checks": ["DFT, from structures that the learned potential PET-MAD proposed. Each semilocal functional has its own relaxations, and any other method is a single point on those of r²SCAN+rVV10. A barrier is its top over the starting state, so it leaves out the larger climb from any lower structure on the way. On a free path the rows of atoms needn't reverse in step, so its barrier depends on the cell's size. The main method is r²SCAN+rVV10. The other methods have only the saddle that is highest in the main one. Barriers have no measured values. The nearest checks against measurements follow, for r²SCAN+rVV10. The steepest slope of a uniform reversal's energy against its polarisation, on the route where it's least, against the coercive fields along c of (111) HfO2 films with Ce, Y or Zr: 7.7 times as large on 5 values (mark 50%). This missed our marks. Films switch by nuclei and moving walls."], "members": [{"member": "Hf0.5Zr0.5O2", "note": "Not every route had a reversed state to search towards. The free path began as the route across the cation planes. Its own record lists a doubt. On the route across the cation planes, in r²SCAN+rVV10, r²SCAN, PBEsol and LDA, an atom ends on another site than its own, as when it fills a vacancy. That hop is part of the route's energies and of the charge that it moves.", "r²SCAN+rVV10": 93.8, "r²SCAN": 97.5, "PBEsol": 89.3, "LDA": 89.2, "HSE06": 103.0}, {"member": "HfO2", "note": "No value, for a reason that its own record gives."}, {"member": "ZrO2", "note": "The polar phase isn't kept in LDA. Not every route had a reversed state to search towards. The free path began as the route across the cation planes. Its own record lists a doubt. The cell that is listed as the polar phase is strongly distorted, and lies 27% of the way to the tetragonal phase. Of two searches for the stress-free polar phase, before any neutral vacancy was added, the less distorted cell was kept, which lay 27% of the way to another phase or variant. The other, at 43%, was 5 meV per formula unit lower in r²SCAN+rVV10. On the route across the cation planes, in r²SCAN+rVV10, r²SCAN and PBEsol, an atom ends on another site than its own, as when it fills a vacancy. That hop is part of the route's energies and of the charge that it moves.", "r²SCAN": 87.0, "PBEsol": 84.2, "HSE06": 89.1}]}, {"quantity": "the polarisation that reverses across the cation planes, in μC/cm²", "methods_and_checks": ["DFT, from structures that the learned potential PET-MAD proposed. Each semilocal functional has its own relaxations, and any other method is a single point on those of r²SCAN+rVV10. The nearest checks against measurements follow, for r²SCAN+rVV10. The polarisation by the tetragonal route, against spontaneous ones inferred from Y-doped HfO2 films: 12% off on 3 values (mark 20%). This met our marks. That polarisation, against √3 times the remanent one of (111) HfO2 films with Ce, Y or Zr: 2.1 times as large on 5 values (mark 20%); the changes are 46% off; 2 of 2 go the right way. This missed our marks. A remanent value counts only the part of a film that is polar and switches."], "members": [{"member": "Hf0.5Zr0.5O2", "note": "Its own record lists a doubt. On the route across the cation planes, in r²SCAN+rVV10, r²SCAN, PBEsol and LDA, an atom ends on another site than its own, as when it fills a vacancy. That hop is part of the route's energies and of the charge that it moves.", "r²SCAN+rVV10": 75.5, "r²SCAN": 76.2, "PBEsol": 75.7, "LDA": 76.5}, {"member": "HfO2", "note": "No value, as the reversed state distorted past our own limits for counting it as that phase, or changed its variant."}, {"member": "ZrO2", "note": "The polar phase isn't kept in LDA. Its own record lists a doubt. The cell that is listed as the polar phase is strongly distorted, and lies 27% of the way to the tetragonal phase. Of two searches for the stress-free polar phase, before any neutral vacancy was added, the less distorted cell was kept, which lay 27% of the way to another phase or variant. The other, at 43%, was 5 meV per formula unit lower in r²SCAN+rVV10. On the route across the cation planes, in r²SCAN+rVV10, r²SCAN and PBEsol, an atom ends on another site than its own, as when it fills a vacancy. That hop is part of the route's energies and of the charge that it moves.", "r²SCAN": 73.5, "PBEsol": 73.2}]}]}